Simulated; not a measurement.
{"formula": "Fr2LiGdCl6", "space_group": "Fm-3m", "property": "relaxed structure and formation energy", "method": {"name": "r²SCAN+rVV10", "program": "dft", "known_error": "On compounds with a large volume per atom in our tests, it missed measured formation enthalpies by 0.06 eV per atom and volumes by 1.7% on average."}, "notes": ["DFT took every step of the relaxation. No distortion of lower symmetry was looked for, except any that an order of spins or orbitals brings, so the crystal may be unstable against one.", "The values with spin–orbit coupling rest on a further run, with no atom moved and the spins started along c. All the others leave it out.", "The hull is built from a list of measured and predicted phases of these elements, in the same method. Most of those were relaxed by a learned potential and then loosely by DFT, which in a few left the potential's cell as it was.", "Our list of phases has no other structure of this formula, so none was compared.", "Nearly all the compounds of Fr from which the hull is built are copies of like elements' compounds, so a missing competing phase is likelier than usual.", "Francium has no stable isotope, so this crystal is radioactive.", "The gap of a halide in r²SCAN+rVV10 is typically 25 to 35% too narrow, by our tests.", "With spin–orbit coupling a gap in r²SCAN+rVV10 is usually too narrow, so it needn't be nearer the real one than the gap without.", "r²SCAN+rVV10 can choose the wrong magnetic order, or give one to a crystal that really has none."], "caution": "Some of these results are doubtful; see the notes after them.", "structure": {"cell": {"a": 10.509}, "sites": [["Fr", "8c", 0.25, 0.25, 0.25], ["Li", "4a", 0, 0, 0], ["Gd", "4b", 0.5, 0.5, 0.5], ["Cl", "24e", 0.2468, 0, 0]], "relaxed_in": "r²SCAN+rVV10", "before_relaxation": {"source": "a guess, made by putting other elements into another crystal's structure, with its cell estimated from like compounds, by learned potentials and a fit to DFT's volumes", "space_group": "Fm-3m", "cell": {"a": 10.636}, "sites": [["Fr", "8c", 0.25, 0.25, 0.25], ["Li", "4a", 0, 0, 0], ["Gd", "4b", 0.5, 0.5, 0.5], ["Cl", "24e", 0.247, 0, 0]]}}, "values": {"formation_energy_eV_per_atom": -2.488, "energy_above_hull_meV_per_atom": 0, "band_gap_eV": 4.25, "gap_is_direct": true, "least_direct_gap_eV": 4.25, "density_g_per_cm3": 4.71, "volume_Å3_per_atom": 29.02, "magnetic_order": "ferromagnetic", "kind_of_order_is_decided_in_this_method": false, "net_moment_μB_per_formula_unit": 7.0, "formation_energy_with_spin_orbit_eV_per_atom": -2.488, "band_gap_with_spin_orbit_eV": 4.04, "dimensions_of_bonding": 3, "is_polar": false, "nearest_neighbours_Å": {"Li–Cl": 2.59, "Gd–Cl": 2.66, "Fr–Cl": 3.72}, "neighbours": {"Fr": "12 Cl at 3.72 Å [FrCl₁₂ cuboctahedron]", "Li": "6 Cl at 2.59 Å [LiCl₆ octahedron]", "Gd": "6 Cl at 2.66 Å [GdCl₆ octahedron]", "Cl": "1 Li at 2.59 Å, 1 Gd at 2.66 Å and 4 Fr at 3.72 Å"}, "lowest_mixture_of_other_formulas": [{"formula": "Fr2GdCl5", "space_group": "Pnma", "share_of_atoms": 0.8, "formation_energy_eV_per_atom": -2.547, "structure_is_by_analogy": true}, {"formula": "LiCl", "space_group": "Fm-3m", "share_of_atoms": 0.2, "formation_energy_eV_per_atom": -2.126, "structure_is_from": "the Materials Project"}], "energy_above_that_mixture_meV_per_atom": -26}, "notes_on_the_results": {"notes": ["Through its 6 Cl, Li shares corners with 6 Gd. Through its 6 Cl, Gd shares corners with 6 Li. That count leaves out Fr.", "The formation energy is relative to bcc Fr (a calculated form, as the solid has never been made), bcc Li, ferromagnetic hcp Gd and Cl₂ molecules.", "The relaxed crystal is itself among the listed phases, one built by analogy with a form of Cs₂LiGdCl₆.", "The magnetic order is undecided, since the lowest states are too close to rank with confidence. The spins lie 7.4 Å or more apart and hardly couple, so they would be paramagnetic at all but the lowest temperatures.", "The band gap is direct, at Γ. Both edges of the gap belong to the minority spin."]}, "run_times": {"relaxation_and_ground_state": ["r²SCAN+rVV10 single point, 7 runs (spin-polarised): from 16 s (10 atoms, 3×3×3 k-mesh, light settings) to 1.9 min (20 atoms, 16 k-points, light settings) on 4 vCPUs, summing to 8.6 min.", "r²SCAN+rVV10 single point (20 atoms, 64 k-points, spin-polarised): 19 s on 16 vCPUs (AMD EPYC).", "r²SCAN+rVV10 relaxation (10 atoms, 3×3×3 k-mesh, spin-polarised, 5 steps): 69 s on 4 vCPUs (AMD EPYC).", "r²SCAN+rVV10 single point with band energies (10 atoms, 128 k-points, bands at 20 k-points, spin-polarised): 20 s on 16 vCPUs (AMD EPYC).", "r²SCAN+rVV10 single point with band energies, 2 runs (10 atoms, spin-polarised): 54 s (128 k-points, bands at 2 k-points) and 90 s (3×3×3 k-mesh, bands at 6 k-points) on 4 vCPUs (Intel Xeon).", "r²SCAN+rVV10+SOC single point with band energies, 2 runs (10 atoms, 3×3×3 k-mesh): 1.8 min (bands at 6 k-points) and 2.2 min (with a search for the band edges over many further k-points) on 16 vCPUs.", "Together these used 2.0 vCPU-hours."]}}